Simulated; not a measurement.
{"formula": "Ca6Sb3P", "space_group": "P2_1/c", "property": "Bader charges", "method": {"name": "r²SCAN+rVV10, with Bader's analysis of the density", "program": "our DFT code", "known_error": "In our tests on over 100 crystals, our DFT code's and VASP's mean charges of an element differed by 0.01 e in the median, and by about 0.3 e at most, in perchlorates, where our DFT code's match a calculation with all the electrons."}, "notes": ["A Bader charge is not an oxidation state: in a salt it's usually smaller, and in an alloy it also counts how the atoms share the space.", "Our own script averages the atoms' charges, and gives any maximum of the density on a bond between two like atoms of a non-metal or metalloid to those atoms.", "The values leave out spin–orbit coupling.", "The remaining notes are on the crystal's structure and ground state.", "The gap in r²SCAN+rVV10 is typically 20 to 30% too narrow, by our tests."], "structure": {"cell": {"a": 7.567, "b": 8.06, "c": 13.065, "beta": 124.88}, "sites": [["Ca", "4e", 0.1358, 0.1812, 0.4381], ["Ca", "4e", 0.2479, 0.7037, 0.4268], ["Ca", "4e", 0.3985, 0.0689, 0.2601], ["Sb", "2a", 0, 0, 0], ["Sb", "4e", 0.2233, 0.0739, 0.7468], ["P", "2d", 0.5, 0, 0.5]], "relaxed_in": "r²SCAN+rVV10", "starting_structure": "a calculated one from the Alexandria database"}, "values": {"mean_charges_e": {"Ca": 1.41, "Sb": -2.11, "P": -2.16}, "mean_basin_volumes_Å3": {"Ca": 16.6, "Sb": 61.0, "P": 44.2}}, "ground_state": {"method": "r²SCAN+rVV10", "program": "our DFT code", "energy_above_hull_meV_per_atom": 63, "magnetic_order": "none"}, "run_times": {"this_property": ["Our DFT code, r²SCAN+rVV10 single point with Bader charges (20 atoms, 72 k-points): 24 s on 16 vCPUs (AMD EPYC)."]}}